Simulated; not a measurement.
{"formula": "Cu2V6O15", "space_group": "P-1", "property": "magnetic ground state among collinear orders", "method": {"name": "r²SCAN", "program": "dft", "known_error": "On oxides and halides that come out as metals without a U in our tests, it told rightly whether a magnet has a net moment or is an antiferromagnet in 25 of 44, and gave moments to 32 of 38 that have no magnetic order. Its competing phases and elements may have used any of our builds. Put on one zero, their energies agreed within 0.13 meV per atom in nine of ten, but about one magnetic run in fifty ended in another state."}, "notes": ["The moments are spins alone, and a site's is that within a sphere whose radius is about 0.4 of its atom's shortest bond.", "A label such as V1 counts that element's sites, in the structure's order.", "The polarisation is averaged over about 0.1 eV.", "Moments that are too large can reverse the polarisation's sign, as they do in iron.", "In our tests r²SCAN made most magnetic metals' net moments too large, a few by over half. A weak moment can be several times too large, and even a large one may not be real.", "Without a U, r²SCAN can turn an insulating oxide or halide with moments into a metal."], "caution": "Some of these results are doubtful; see the notes after them.", "values": {"magnetic_order": "ferrimagnetic", "kind_of_order_is_decided_in_this_method": false, "net_moment_μB_per_formula_unit": 0.61, "magnetisation_T": 0.027, "site_moments_μB": {"Cu": -0.02, "V1": [0.4, 0.08], "V2": [0.32, -0.24], "V3": [0.36, -0.36], "O1": -0.04, "O2": [-0.01, -0.06], "O5": [0.07, -0.07], "O7": [0.03, -0.03], "O8": [0.05, -0.05]}, "spin_polarisation_at_fermi_level_percent": 17, "list_of_orders": [{"order": "parallel spins", "energy_meV_per_magnetic_atom": 0}, {"order": "spins opposed in none of the V2–V2 pairs at 3.03 Å, half of the V1–V3 pairs at 3.08 Å, none of the V2–V2 pairs at 3.63 Å, none of the V3–V3 pairs at 3.63 Å and half of the V1–V3 pairs at 4.58 Å", "energy_meV_per_magnetic_atom": 1.9}, {"order": "spins opposed in none of the V2–V2 pairs at 3.03 Å, all of the V1–V3 pairs at 3.08 Å, none of the V2–V2 pairs at 3.63 Å, none of the V3–V3 pairs at 3.63 Å and all of the V1–V3 pairs at 4.58 Å", "energy_meV_per_magnetic_atom": 3.2}]}, "structure": {"cell": {"a": 3.625, "b": 7.807, "c": 10.036, "alpha": 105.36, "beta": 90.42, "gamma": 103.27}, "sites": [["Cu", "2i", 0.4538, 0.0646, 0.3506], ["V", "2i", 0.1159, 0.2259, 0.1173], ["V", "2i", 0.2865, 0.5767, 0.4083], ["V", "2i", 0.3337, 0.664, 0.0935], ["O", "1a", 0, 0, 0], ["O", "2i", 0.1108, 0.1933, 0.2734], ["O", "2i", 0.188, 0.3764, 0.9564], ["O", "2i", 0.244, 0.4859, 0.5742], ["O", "2i", 0.2614, 0.5232, 0.2235], ["O", "2i", 0.3652, 0.735, 0.9165], ["O", "2i", 0.4014, 0.8006, 0.4665], ["O", "2i", 0.4352, 0.8644, 0.2043]], "relaxed_in": "r²SCAN", "starting_structure": "a calculated one from the Materials Project"}, "ground_state": {"method": "r²SCAN", "program": "dft", "energy_above_hull_meV_per_atom": 0}, "notes_on_the_results": {"notes": ["By their coarse meshes of k-points, the list's energies can be several meV off.", "In r²SCAN+U the crystal comes out ferromagnetic instead.", "The magnetic order is undecided, since the lowest states are too close to rank with confidence. One of them has a net moment of 2.0 μB per formula unit, and the values are for another. Spins are parallel out to 3.63 Å, and opposed in all of the V1–V3 pairs at 4.58 Å and in none of the V1–V2 pairs at 4.93 Å. The pairs that O bridges at over 140° are V–O–V at 3.63 Å (146 to 149°), all parallel.", "This is the lowest state found from 13 collinear starts. The list's distances and energies, per magnetic atom, are from rougher runs with fewer k-points, on the structure relaxed from parallel spins. The order that ends lowest has none of V2–V2 at 3.03 Å, none of V1–V3 at 3.08 Å, none of V2–V2 at 3.63 Å, none of V3–V3 at 3.63 Å and all of V1–V3 at 4.58 Å opposed. With the two compared states relaxed and with the full k-points, this state lies 2.9 meV per magnetic atom below parallel spins. The list leaves out further states, from +3.8 up. The atoms that count as magnetic here are 5/6 of the V.", "In its magnetic order, a distortion shifts atoms by up to 0.10 Å, which is averaged out in the structure that is given. Before that averaging, half of V1 has 6 O (1 at 1.64 and 5 at 1.88 to 2.24 Å) and half has 6 O (4 at 1.66 to 1.89 and 2 at 2.20 to 2.36 Å); half of V2 has 5 O at 1.64 to 1.96 Å and half has 5 O at 1.64 to 1.98 Å; half of V3 has 6 O (1 at 1.62 and 5 at 1.88 to 2.23 Å) and half has 6 O (1 at 1.62, 4 at 1.88 to 2.00 and 1 at 2.26 Å).", "It isn't a half-metal: the minority spin has a gap of 0.18 eV, but the Fermi level lies 0.17 eV below it."]}}